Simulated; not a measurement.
{"molecule": "Al(NEt2)2", "what": "The cross section and rate for the ionisation of bis(diethylamido)aluminium by electrons, with its polarisability, in the gas", "formula": "C8H20AlN2", "ligands": {"NEt2": "diethylamido"}, "about": "Each species is calculated as one molecule in vacuum, in its lowest form found. Molecules are chosen to fill series, and some have never been made.", "series": ["The ions of M(NEt2)2, in the gas", "The ions of Al(NEt2)X, in the gas", "The ions of AlX2, in the gas", "The ions of AlH₂₋ₙ(NEt2)ₙ, in the gas", "The ions of AlMe₂₋ₙ(NEt2)ₙ, in the gas", "The ions of AlCl₂₋ₙ(NEt2)ₙ, in the gas", "The ions of Al(NEt2)ₙ, in the gas"], "method": {"structure": "The lowest form found of the neutral, a doublet, from starts that the learned potential OrbMol-v2 proposed. It was relaxed in ωB97X-D3(BJ), in PySCF.", "cross_section": "The binary-encounter-Bethe (BEB) model of Kim and Rudd (Phys. Rev. A 50, 3954), a formula with no fitted constant, on the binding and kinetic energies of Hartree–Fock orbitals from PySCF 2.15.1. Those are in def2-TZVP. The level with the largest share (96%) of the orbital that ωB97X-D3(BJ)'s ion lacks is moved to ωB97M-V's vertical ionisation energy, as is any that lies above that, and the others keep Hartree–Fock's energies, which are often too deep. The rates depend strongly on those levels, so they're rougher than the peak. It's the total over all the ions that a collision gives, but leaves out excitation followed by autoionisation. Orbitals of like energies are listed together. Atoms beyond Ne have that basis uncontracted, and SBKJC core potentials, after Huo and Kim (Chem. Phys. Lett. 319, 576). Ionisation from those cores is left out.", "on_G₀W₀'s_levels": "The same sum, on ωB97X-D3(BJ)'s orbitals in that basis, with their binding energies from PySCF's G₀W₀ (density-fitted, by analytic continuation), and with no level moved. Each estimates a band of the photoelectron spectrum, without spin–orbit coupling, though beyond about 20 eV a real band often breaks up into satellites. Levels that DFT puts deeper than 40 eV only keep DFT's energies, and are marked so. A level's make-up is Löwdin's, in the free atoms' orbitals. Each spin has levels of its own, which only roughly stand for the ion's multiplets.", "dipole_and_polarisability": "ωB97M-V without its VV10 term, in PySCF, with all electrons in x2c-TZVPPall and diffuse functions. The polarisability is the electronic part alone, from the dipole in small static fields."}, "checks_against_measurements": ["On 13 measured peak cross sections of main-group molecules (etchants, CO2 and halides of Si, Ga, Ge and Sn), BEB on Hartree–Fock's levels is off by a mean of 1.54 Å² (20.6%), and it misses the limits that were set beforehand (20% in values, 50% in their differences, and 85% of those with the right sign). Its mean signed error is -9.8%, and its largest is 3.71 Å². Its differences between related molecules are 38% off, and 10 of the 11 that are clearly not zero have the right sign. On those 13, BEB on G₀W₀'s levels is off by 22.7%, and misses the limits too. On 7 more (alcohols, oxides of nitrogen and C2H2), which are too few to judge, the two are off by 12.5% and 20.6%, or 16.1% and 19.5% with a rough value for SiMe4.", "The rates, and the cross sections away from the peak, aren't checked.", "On 240 measured photoelectron bands up to 20 eV, of 50 small closed-shell molecules with no metal (matched in order), G₀W₀ is off by a mean of 0.24 eV (1.6%) and at most 1.0 eV, which passes the limit of 3% that was set beforehand. On 58 measured first bands of closed shells, many with heavy atoms, G₀W₀ is off by a mean of 0.15 eV (1.3%) and at most 0.5 eV, which passes the limit of 3% that was set beforehand. Radicals' aren't checked.", "On 16 measured polarisabilities (of hydrides, halides, three metallocenes and OsO4), ωB97M-V is off by a mean of 0.31 Å³ (3.6%), which passes the limit of 6% that was set beforehand, as do its trends. It had no case like this one, so this counts as unchecked."], "vertical_ionisation_energy_eV": {"ωB97M-V": 6.67, "PBE0-D3(BJ)": 6.8, "r²SCAN-D4": 6.76, "B2GP-PLYP-D3(BJ)": 6.7}, "Hartree–Fock_orbitals_[binding_eV,kinetic_eV,electrons]": [[7.8, 20.4, 1, "moved to the ionisation energy"], [9.1, 39.9, 2], [9.4, 38.6, 2], [11.9, 37.7, 2], [12.5, 31.9, 2], [12.9, 34.6, 4], [13.4, 32.2, 4], [13.8, 29.3, 4], [14.3, 29.7, 4], [14.6, 29.2, 2], [15.1, 33.8, 2], [15.3, 28.7, 4], [15.6, 27.9, 2], [16.7, 28.2, 4], [17.2, 26.7, 4], [18.0, 25.1, 2], [20.8, 36.9, 2], [21.3, 35.3, 2], [23.0, 35.1, 4], [26.0, 38.5, 4], [27.7, 36.1, 4], [32.0, 44.7, 4], [305.5, 435.9, 16], [422.2, 601.9, 4]], "BEB_cross_section_Å²": {"8 eV": 0.31, "10 eV": 0.958, "12 eV": 1.89, "15 eV": 4.24, "20 eV": 10.4, "30 eV": 19.6, "50 eV": 27.2, "70 eV": 28.8, "100 eV": 28.0, "200 eV": 22.1, "500 eV": 12.9, "1000 eV": 7.77}, "its_peak": {"eV": 74, "Å²": 28.8}, "BEB_rate_coefficient_for_Maxwellian_electrons_m³_per_s": {"kT = 2 eV": {"value": 1.3e-15, "with_the_methods'_highest_and_lowest_ionisation_energies": [1.2e-15, 1.3e-15]}, "kT = 3 eV": {"value": 7.3e-15, "with_the_methods'_highest_and_lowest_ionisation_energies": [7.1e-15, 7.3e-15]}, "kT = 5 eV": {"value": 4.1e-14, "with_the_methods'_highest_and_lowest_ionisation_energies": [4e-14, 4.1e-14]}, "kT = 10 eV": {"value": 2e-13, "with_the_methods'_highest_and_lowest_ionisation_energies": [2e-13, 2e-13]}}, "on_G₀W₀'s_levels": {"G₀W₀_levels_[binding_eV,kinetic_eV,electrons,make-up]": [[7.2, 22.3, 1, "34% Al 3s, 34% Al 3p"], [8.0, 42.3, 1, "74% N 2p"], [8.2, 39.3, 1, "66% N 2p"], [8.5, 38.7, 2, "63% N 2p"], [10.9, 39.2, 1, "36% N 2p, 31% C 2p"], [11.1, 38.6, 1, "33% C 2p, 32% N 2p"], [11.8, 32.2, 2, "44% C 2p, 38% H 1s"], [12.1, 34.8, 4, "51% C 2p, 32% H 1s"], [12.5, 33.1, 4, "60% C 2p, 30% H 1s"], [13.0, 30.1, 4, "54% C 2p, 39% H 1s"], [13.4, 30.4, 4, "58% C 2p, 31% H 1s"], [13.7, 29.9, 2, "56% C 2p, 31% H 1s"], [13.9, 33.3, 2, "68% C 2p"], [14.3, 29.7, 5, "59% C 2p, 26% H 1s"], [14.6, 28.4, 1, "51% C 2p, 24% H 1s"], [15.5, 28.4, 4, "59% C 2p, 23% H 1s"], [15.8, 27.6, 4, "57% C 2p, 21% H 1s"], [16.5, 25.4, 2, "51% C 2p, 21% H 1s"], [18.6, 37.8, 2, "32% H 1s, 29% C 2p"], [19.0, 35.9, 2, "29% H 1s, 28% C 2p"], [20.6, 36.1, 4, "36% C 2s, 32% H 1s"], [22.7, 39.6, 4, "41% C 2s, 26% H 1s"], [24.1, 37.1, 4, "57% C 2s, 26% H 1s"], [27.1, 45.2, 4, "38% N 2s, 31% C 2s"], [279.6, 435.5, 16, "99% C 1s", "DFT's"], [391.2, 601.4, 4, "100% N 1s", "DFT's"]], "BEB_cross_section_Å²": {"8 eV": 0.149, "10 eV": 1.14, "12 eV": 2.26, "15 eV": 5.65, "20 eV": 12.9, "30 eV": 23.3, "50 eV": 31.3, "70 eV": 32.7, "100 eV": 31.4, "200 eV": 24.5, "500 eV": 14.2, "1000 eV": 8.54}, "its_peak": {"eV": 70, "Å²": 32.7}, "BEB_rate_coefficient_for_Maxwellian_electrons_m³_per_s": {"kT = 2 eV": 1.4e-15, "kT = 3 eV": 8.9e-15, "kT = 5 eV": 5e-14, "kT = 10 eV": 2.4e-13}, "agreement": "Its first level, at 7.19 eV, is 8% above ωB97M-V's vertical ionisation energy. Its peak is 13% above that on Hartree–Fock's levels, and its rate at kT = 3 eV is 21% above theirs."}, "in_ωB97M-V": {"dipole_moment_D": 0.46, "mean_polarisability_Å³": 23.1}, "atoms_in_ωB97X-D3(BJ)_Å": "Al 0.000 0.000 0.000; C 1.744 -3.429 -0.517; C 1.421 -2.390 0.558; N 1.489 -1.001 0.106; C 2.802 -0.562 -0.360; C 3.878 -0.535 0.726; H 1.591 -4.448 -0.126; H 2.789 -3.362 -0.857; H 1.092 -3.293 -1.395; H 2.083 -2.549 1.430; H 0.396 -2.572 0.928; H 3.151 -1.195 -1.197; H 2.692 0.448 -0.784; H 4.821 -0.127 0.327; H 3.563 0.091 1.576; H 4.094 -1.543 1.115; C 2.174 3.273 -0.371; C 1.298 2.464 0.588; N 0.160 1.795 -0.043; C -0.855 2.729 -0.510; C -2.107 2.040 -1.037; H 2.543 2.640 -1.194; H 1.625 4.116 -0.816; H 3.045 3.689 0.161; H 0.933 3.134 1.392; H 1.919 1.703 1.088; H -1.139 3.414 0.315; H -0.448 3.373 -1.312; H -2.834 2.783 -1.400; H -2.596 1.439 -0.254; H -1.868 1.369 -1.880", "run_times": ["ωB97X-D3(BJ) relaxations of a neutral species, with its vibrations, and its single points in four functionals and with spin–orbit coupling, and its ions at that structure, its Hartree–Fock orbitals and its dipole in small fields, in PySCF (31 atoms): 1,422 s on 16 vCPUs (AMD EPYC).", "ωB97X-D3(BJ) single points of a neutral and its cation, with the neutral's Hartree–Fock orbitals and G0W0 levels, in PySCF (31 atoms): 354 s on 16 vCPUs (AMD EPYC)."]}